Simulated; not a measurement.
{"formula": "SrBPO5", "space_group": "P3_121", "property": "Raman spectrum", "method": {"name": "harmonic modes at Γ, from force constants, Born charges and Raman tensors by perturbation theory in r²SCAN, with Placzek's formula for a powder's areas at 532 nm and 300 K, off resonance", "program": "The DFT code, with our own scripts for the modes, their symmetries and their areas", "known_error": "In our tests on 40 insulators, half of 110 measured Raman lines were met within 1.4%, and nine in ten within 7%; the line of largest area was the one that is measured strongest in 8 of 10 crystals (whose spectra we took from memory), and no efficiency was set against a measured one."}, "notes": ["Strongest means of largest area. Widths aren't calculated, and a narrow line may stand taller.", "Only a few kinds of bond are examined in naming a mode's motion, so it may also stretch others.", "The remaining notes are on the crystal's structure and ground state.", "The gap in r²SCAN is typically 20 to 30% too narrow, by our tests."], "caution": "Some of these results are doubtful; see the notes after them.", "structure": {"cell": {"a": 6.864, "c": 6.823}, "sites": [["Sr", "3a", 0.3936, 0, "1/3"], ["B", "3a", 0.9013, 0, "1/3"], ["P", "3b", 0.4047, 0, "5/6"], ["O", "3b", 0.9557, 0, "5/6"], ["O", "6c", 0.1381, 0.5869, 0.3119], ["O", "6c", 0.1498, 0.3373, 0.0387]], "relaxed_in": "r²SCAN", "starting_structure": "a measured one from the Crystallography Open Database"}, "values": {"lines_allowed_by_symmetry": 33, "strongest_line_cm-1": 959, "strongest_line_percent_of_area": 14, "strongest_line_efficiency_1e-9_per_cm_per_sr": 16, "total_efficiency_1e-9_per_cm_per_sr": 110, "lines": [{"frequency_cm-1": 86, "symmetry": "E", "area_percent_of_strongest": 29, "kinetic_energy_and_motion": "O 65%, Sr 30%"}, {"frequency_cm-1": 105, "symmetry": "A1", "area_percent_of_strongest": 6, "kinetic_energy_and_motion": "Sr 99%"}, {"frequency_cm-1": 106, "symmetry": "E", "area_percent_of_strongest": 3, "kinetic_energy_and_motion": "Sr 91%"}, {"frequency_cm-1": 126, "symmetry": "E", "area_percent_of_strongest": 2, "kinetic_energy_and_motion": "Sr 65%, O 30%"}, {"frequency_cm-1": 158, "symmetry": "E", "area_percent_of_strongest": 3, "kinetic_energy_and_motion": "O 60%, Sr 31%"}, {"frequency_cm-1": 189, "symmetry": "E", "area_percent_of_strongest": 2, "kinetic_energy_and_motion": "O 50%, Sr 34%"}, {"frequency_cm-1": 230, "symmetry": "A1", "area_percent_of_strongest": 20, "kinetic_energy_and_motion": "O 98%"}, {"frequency_cm-1": 232, "symmetry": "E", "area_percent_of_strongest": 14, "kinetic_energy_and_motion": "O 75%, P 19%"}, {"frequency_cm-1": 270, "symmetry": "A1", "area_percent_of_strongest": 23, "kinetic_energy_and_motion": "O 81%, P 17%"}, {"frequency_cm-1": 272, "symmetry": "E", "area_percent_of_strongest": 47, "kinetic_energy_and_motion": "O 76%, P 22%"}, {"frequency_cm-1": 280, "symmetry": "E", "area_percent_of_strongest": 14, "kinetic_energy_and_motion": "O 93%"}, {"frequency_cm-1": 364, "symmetry": "A1", "area_percent_of_strongest": 4, "kinetic_energy_and_motion": "O 88%"}, {"frequency_cm-1": 375, "symmetry": "E", "area_percent_of_strongest": 3, "kinetic_energy_and_motion": "O 88%"}, {"frequency_cm-1": 401, "symmetry": "E", "area_percent_of_strongest": 9, "kinetic_energy_and_motion": "O 90%"}, {"frequency_cm-1": 419, "symmetry": "A1", "area_percent_of_strongest": 57, "kinetic_energy_and_motion": "O 94%"}, {"frequency_cm-1": 466, "symmetry": "E", "area_percent_of_strongest": 8, "kinetic_energy_and_motion": "O 88%"}, {"frequency_cm-1": 515, "symmetry": "E", "area_percent_of_strongest": 8, "kinetic_energy_and_motion": "O 78%, P 20%"}, {"frequency_cm-1": 526, "symmetry": "A1", "area_percent_of_strongest": 56, "kinetic_energy_and_motion": "O 61%, P 39%"}, {"frequency_cm-1": 547, "symmetry": "E", "area_percent_of_strongest": 2, "kinetic_energy_and_motion": "O 66%, P 19%"}, {"frequency_cm-1": 577, "symmetry": "E", "area_percent_of_strongest": 19, "kinetic_energy_and_motion": "O 65%, P 25%"}, {"frequency_cm-1": 649, "symmetry": "E", "area_percent_of_strongest": 3, "kinetic_energy_and_motion": "O 88%"}, {"frequency_cm-1": 671, "symmetry": "A1", "area_percent_of_strongest": 48, "kinetic_energy_and_motion": "O 99%"}, {"frequency_cm-1": 753, "symmetry": "E", "area_percent_of_strongest": 3, "kinetic_energy_and_motion": "O 59%, B 33%"}, {"frequency_cm-1": 867, "symmetry": "E", "area_percent_of_strongest": 1, "kinetic_energy_and_motion": "B 63%, O 36%; stretches B–O"}, {"frequency_cm-1": 900, "symmetry": "E", "area_percent_of_strongest": 2, "kinetic_energy_and_motion": "O 77%, P 22%; stretches P–O"}, {"frequency_cm-1": 955, "symmetry": "E", "area_percent_of_strongest": 1, "kinetic_energy_and_motion": "O 64%, B 27%; stretches B–O and P–O"}, {"frequency_cm-1": 959, "symmetry": "A1", "area_percent_of_strongest": 100, "kinetic_energy_and_motion": "O 51%, B 49%"}, {"frequency_cm-1": 1037, "symmetry": "E", "area_percent_of_strongest": 4, "kinetic_energy_and_motion": "O 49%, B 40%"}, {"frequency_cm-1": 1048, "symmetry": "A1", "area_percent_of_strongest": 64, "kinetic_energy_and_motion": "O 62%, B 36%; stretches B–O"}, {"frequency_cm-1": 1101, "symmetry": "A1", "area_percent_of_strongest": 98, "kinetic_energy_and_motion": "O 65%, P 33%; stretches P–O"}, {"frequency_cm-1": 1107, "symmetry": "E", "area_percent_of_strongest": 10, "kinetic_energy_and_motion": "O 54%, B 26%, P 20%; stretches P–O"}, {"frequency_cm-1": 1176, "symmetry": "E", "area_percent_of_strongest": 16, "kinetic_energy_and_motion": "O 53%, B 24%, P 23%; stretches P–O and B–O"}, {"frequency_cm-1": 1211, "symmetry": "E", "area_percent_of_strongest": 16, "kinetic_energy_and_motion": "O 52%, P 29%, B 19%; stretches P–O"}], "optical_modes_by_where_symmetry_allows_them": {"Raman": "10A1", "infrared": "13A2", "Raman and infrared": "23E"}, "mean_electronic_permittivity": 2.72}, "ground_state": {"method": "r²SCAN", "program": "dft", "energy_above_hull_meV_per_atom": 0, "magnetic_order": "none"}, "notes_on_the_results": {"notes": ["The line at 1101 cm⁻¹ is 98% as strong as the strongest, so a small error could make them change places.", "In the vibration at 959 cm⁻¹, with the largest move of an atom taken as 0.1 Å, the first-order changes of length include −0.05 to +0.07 Å for B–O (1.43 to 1.52 Å long, and changing most at 1.43), −0.05 to −0.03 Å for P–O (1.50 to 1.58 Å long, and changing most at 1.58) and −0.01 to +0.03 Å for Sr–O (2.48 to 2.84 Å long, and changing most at 2.74).", "For the three strongest lines, the sites with at least 15% of the kinetic energy are: B (49%) and O3 (31%) in the A1 line at 959 cm⁻¹; O2 (56%) and P (33%) in the A1 line at 1101 cm⁻¹; O3 (53%) and B (36%) in the A1 line at 1048 cm⁻¹. An element's sites are numbered in the structure's order.", "Polar modes are given at their transverse frequencies, with only the Raman area that is scattered within about 15 cm⁻¹ of those. Their longitudinal and oblique waves scatter at other frequencies, up to 1268 cm⁻¹, and are left out of the lines, the total and the shares.", "A separate calculation of its harmonic spectrum, by frozen waves, found no imaginary mode at its own wavevectors."]}, "run_times": {"this_property": ["r²SCAN DFPT Γ-point phonons, permittivity and Born charges with their ground state (24 atoms, 48 k-points, further k-points of its own for the field's response): 62 s on 16 vCPUs (AMD EPYC).", "r²SCAN DFPT Raman tensors and χ⁽²⁾ with their ground state (24 atoms, 3×3×3 k-mesh, further k-points of its own for the field's response): 50 s on 16 vCPUs (AMD EPYC).", "Together these used 30 vCPU-minutes."]}}